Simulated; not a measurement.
{"material": "amorphous SiO₂/largely crystalline HfO₂ with an oxide layer of 50% In and 50% Zr", "family": "dipole layers between amorphous silica and largely crystalline hafnia", "design": {"dopant": "Zr", "codopant": "In", "share": 50}, "added_cations_1e14_per_cm2": {"In": 3.63, "Zr": 3.63}, "method": "Learned potentials made this structure. NEP89 quenched the two films, and PET-MAD relaxed them, and then, with every mass set to 25 u, melted the middle of the stack at 5000 K, held it at 3200 K for 4.5 ps, cooled it to 1400 K in 9 ps and then to 100 K, and relaxed it. r²SCAN at 500 eV (PAW, Γ point, dipole correction) then relaxed it for up to 12 steps, towards 0.12 eV/Å. Atoms tagged 0 stayed where the potentials put them, and those tagged 2 moved as one body. The undoped stacks' and crystalline oxides' values were calculated beforehand in the DFT code, with the same PAW files. A threshold shift is the vacuum step of a blank, which is the same stack with a layer of HfO₂, less this stack's.", "check_against_measurements": "This method missed its check: for six elements, differences between mean shifts were 0.32 V off, where 0.25 was allowed and predicting no change gives 0.44. That supports a large change's direction, and not its size. The other quantities are unchecked. No measured shift was compared for In. No measured shift was compared for Zr.", "limits": "There is no silicon channel, gate metal or fixed charge, and the layer was put at the interface by hand. The potentials have no explicit long-range electrostatics. PET-MAD's energies favour large dipoles more than r²SCAN's do, so it probably exaggerates differences between layers. The slab's free faces can set its gap. The melt's height is fixed by an assumed volume for each oxide, which the added thickness mostly repeats.", "note": "This is one small glass. Its step scatters from glass to glass by 0.6 to 1.2 V, depending on the layer, so only the mean of many is a prediction. A state's shares are as the DFT code divides it among the atoms, and another division would give other shares.", "zero_of_the_shifts": "The blank only adds HfO₂ to HfO₂, which should shift nothing, yet its vacuum step lies 0.26 ± 0.05 V from that of the stack with no layer, for an unknown cause. So the zero of these shifts is unsure by about that much, and those from the blank were mostly more negative than the measured ones. This layer's mean shift is negative from the blank and positive from the stack with no layer, so the calculation doesn't show which way it moves a threshold.", "threshold_shift_of_all_cells_V": {"mean": -0.121, "standard_error": 0.066, "cells": 128, "mean_from_the_stack_with_no_layer": 0.144}, "r2SCAN": {"vacuum_step_hafnia_less_silica_eV": -2.024, "slab_gap_eV": 2.449, "highest_filled_state_shares": {"O": 0.93, "Si": 0.07, "Hf": 0.0, "In": 0.0, "Zr": 0.0}, "lowest_empty_state_shares": {"O": 0.56, "Si": 0.04, "Hf": 0.06, "In": 0.31, "Zr": 0.03}, "threshold_shift_V": 0.439, "largest_force_left_eV_per_angstrom": 0.148, "dopants": {"In": {"effective_coordination_number": 5.22, "oxygen_bond_angstrom": 2.15, "share_of_its_oxygens_on_Si": 0.35, "share_of_its_oxygens_on_Hf": 0.65}, "Zr": {"effective_coordination_number": 5.37, "oxygen_bond_angstrom": 2.1, "share_of_its_oxygens_on_Si": 0.32, "share_of_its_oxygens_on_Hf": 0.58}}, "Si_O_Si_bridges": 43, "oxygens_on_one_Si": 10, "O_O_bonds": 0}, "structure_from_the_learned_potentials": {"cell_angstrom": [10.5, 10.5, 29.0], "elements": "O O Si O O O O Si O O O Si O O O Si O Si Si O O O O O O O Si O Si Si O O O Si O O Si O Si O Si O O O O Si O O Si O Si O O O O Si O O Si O O Si Si O O Si Si O Si Si O O O Hf O Hf O Hf Hf Hf Hf Hf O O O O O Hf O O O O O O O Hf O Hf O Hf O Hf O O Hf O Hf O Hf O O O Hf O O O O Hf O O O O O Hf O Hf Hf O O O Hf O Hf O O O O Hf O Hf O O O O O O O In O O O Zr O O Zr O O In In O Zr O In Zr O O", "tags": "0111011001111001111101001101100101010000011001100000110001111011000011011112221212222212111212112221222111221211112221221212112112111111222221211111111111111111111111", "positions_angstrom": [[8.967, 6.445, 8.419], [8.483, 1.246, 12.314], [1.451, 3.444, 11.934], [5.321, 6.429, 10.236], [9.405, 0.626, 8.305], [8.7, 6.121, 12.691], [9.227, 4.7, 10.532], [9.169, 3.607, 6.55], [5.308, 5.463, 5.591], [4.412, 6.017, 13.045], [8.832, 8.666, 12.884], [7.975, 7.538, 12.175], [4.075, 8.192, 11.675], [7.286, 8.563, 8.182], [1.901, 3.538, 7.832], [10.105, 0.923, 12.172], [7.998, 10.235, 10.317], [2.092, 4.433, 9.169], [9.46, 10.235, 9.623], [2.727, 9.584, 9.946], [4.008, 9.13, 7.672], [3.29, 5.374, 9.584], [6.119, 5.39, 8.024], [0.86, 5.498, 9.092], [3.274, 0.018, 12.399], [4.905, 1.234, 14.062], [3.455, 10.267, 8.667], [8.781, 3.758, 13.228], [2.844, 9.204, 11.522], [6.698, 5.622, 6.472], [3.082, 10.198, 5.51], [10.489, 0.209, 10.777], [2.336, 0.606, 7.843], [7.243, 0.822, 11.248], [7.866, 4.524, 6.125], [2.493, 3.463, 13.079], [9.377, 0.523, 6.678], [7.292, 7.122, 6.116], [1.704, 3.716, 6.229], [3.676, 7.601, 5.376], [1.979, 0.696, 6.248], [1.514, 8.55, 12.104], [6.417, 7.4, 12.536], [3.804, 6.419, 7.556], [4.608, 0.813, 9.19], [4.59, 6.064, 14.694], [4.437, 2.16, 11.46], [8.884, 2.026, 6.226], [8.414, 7.812, 9.093], [9.402, 3.874, 8.135], [4.685, 5.792, 8.747], [0.396, 0.261, 6.1], [1.838, 3.384, 10.358], [3.569, 4.92, 15.298], [2.661, 4.949, 5.666], [9.754, 5.168, 9.04], [0.123, 4.007, 5.868], [6.709, 2.026, 10.324], [4.623, 0.932, 12.5], [0.264, 2.378, 12.147], [7.986, 7.452, 10.567], [7.172, 8.71, 6.549], [9.438, 4.782, 12.122], [4.779, 3.512, 9.075], [8.358, 9.813, 6.18], [4.127, 9.036, 6.055], [3.829, 6.07, 5.973], [2.122, 2.226, 5.672], [5.035, 6.933, 11.767], [5.086, 2.234, 9.92], [5.762, 9.239, 5.883], [9.759, 8.723, 9.181], [10.251, 1.418, 16.171], [0.428, 3.216, 17.367], [3.703, 5.409, 19.885], [3.734, 9.638, 22.089], [0.233, 5.757, 23.569], [1.981, 1.802, 23.193], [1.999, 0.366, 19.49], [7.23, 4.394, 22.099], [5.691, 5.819, 19.43], [1.983, 7.054, 23.197], [8.972, 5.804, 21.618], [7.234, 8.202, 23.624], [8.97, 0.553, 21.606], [0.232, 8.2, 23.62], [10.377, 7.073, 19.517], [0.232, 4.391, 22.095], [7.199, 9.731, 20.009], [3.725, 9.768, 19.989], [8.907, 10.455, 18.209], [5.485, 8.524, 21.808], [9.014, 8.071, 17.47], [1.981, 5.803, 21.614], [8.015, 3.34, 15.81], [9.111, 2.083, 14.633], [7.23, 2.949, 23.622], [7.232, 9.64, 22.09], [8.979, 3.278, 21.806], [8.98, 5.45, 19.336], [8.981, 8.524, 21.805], [0.231, 9.639, 22.091], [7.227, 0.507, 23.564], [0.258, 4.533, 20.026], [8.97, 8.593, 19.42], [7.546, 5.354, 17.696], [8.978, 1.803, 23.192], [5.48, 3.277, 21.808], [3.78, 2.979, 17.626], [5.484, 5.806, 21.616], [7.004, 1.765, 19.11], [6.821, 9.074, 15.889], [0.101, 7.032, 16.598], [3.713, 1.693, 19.107], [3.734, 0.504, 23.562], [1.984, 3.274, 21.803], [0.232, 2.947, 23.615], [9.096, 1.335, 19.512], [5.479, 0.554, 21.604], [3.733, 8.198, 23.62], [7.225, 4.469, 20.009], [1.982, 8.524, 21.805], [10.378, 5.291, 17.584], [5.484, 7.053, 23.202], [7.627, 7.061, 19.607], [7.061, 3.322, 17.687], [5.48, 1.8, 23.192], [9.051, 3.122, 18.398], [0.607, 1.787, 18.967], [0.224, 0.506, 23.562], [5.513, 0.318, 19.424], [0.149, 9.888, 20.022], [1.756, 5.775, 19.336], [3.502, 9.981, 15.611], [5.226, 7.226, 18.015], [2.15, 4.152, 18.067], [7.229, 5.757, 23.58], [8.981, 7.054, 23.201], [3.729, 2.946, 23.622], [3.732, 4.39, 22.096], [1.979, 0.551, 21.61], [2.014, 9.907, 17.706], [3.732, 5.756, 23.571], [0.243, 9.109, 15.669], [2.273, 2.078, 16.548], [6.018, 0.146, 12.044], [5.274, 4.229, 18.168], [7.019, 7.177, 16.711], [8.877, 6.702, 15.49], [2.057, 7.131, 17.697], [4.156, 7.445, 15.44], [5.584, 0.31, 15.688], [0.392, 3.778, 15.331], [5.079, 9.991, 17.66], [1.684, 0.258, 15.933], [6.136, 5.809, 15.166], [7.698, 0.827, 15.134], [0.236, 8.462, 13.618], [8.773, 9.855, 16.205], [5.515, 2.08, 16.772], [3.712, 8.379, 17.147], [0.574, 4.85, 12.381], [8.011, 5.099, 14.673], [1.78, 4.806, 14.4], [0.0, 0.385, 13.648], [0.989, 6.685, 14.744]]}, "structure_after_r2SCAN": {"cell_angstrom": [10.5, 10.5, 29.0], "elements": "O O Si O O O O Si O O O Si O O O Si O Si Si O O O O O O O Si O Si Si O O O Si O O Si O Si O Si O O O O Si O O Si O Si O O O O Si O O Si O O Si Si O O Si Si O Si Si O O O Hf O Hf O Hf Hf Hf Hf Hf O O O O O Hf O O O O O O O Hf O Hf O Hf O Hf O O Hf O Hf O Hf O O O Hf O O O O Hf O O O O O Hf O Hf Hf O O O Hf O Hf O O O O Hf O Hf O O O O O O O In O O O Zr O O Zr O O In In O Zr O In Zr O O", "tags": "0111011001111001111101001101100101010000011001100000110001111011000011011112221212222212111212112221222111221211112221221212112112111111222221211111111111111111111111", "positions_angstrom": [[8.967, 6.445, 8.419], [8.413, 1.385, 12.373], [1.316, 3.536, 11.927], [5.27, 6.434, 10.247], [9.405, 0.626, 8.305], [9.065, 6.594, 12.476], [9.137, 4.787, 10.49], [9.169, 3.607, 6.55], [5.308, 5.463, 5.591], [4.155, 6.092, 12.967], [8.589, 8.998, 12.786], [7.914, 7.729, 12.088], [4.256, 8.349, 11.715], [7.286, 8.563, 8.182], [1.901, 3.538, 7.832], [10.056, 1.034, 12.175], [7.91, 10.395, 10.339], [2.082, 4.425, 9.17], [9.377, 10.302, 9.653], [2.742, 9.506, 9.905], [4.008, 9.13, 7.672], [3.294, 5.345, 9.599], [6.119, 5.39, 8.024], [0.86, 5.498, 9.092], [3.188, 0.12, 12.227], [4.508, 1.622, 13.874], [3.455, 10.267, 8.667], [8.343, 4.201, 12.965], [2.882, 9.201, 11.488], [6.698, 5.622, 6.472], [3.082, 10.198, 5.51], [10.407, 0.366, 10.771], [2.336, 0.606, 7.843], [7.16, 0.98, 11.257], [7.866, 4.524, 6.125], [2.278, 3.57, 13.183], [9.377, 0.523, 6.678], [7.292, 7.122, 6.116], [1.704, 3.716, 6.229], [3.676, 7.601, 5.376], [1.979, 0.696, 6.248], [1.604, 8.447, 12.088], [6.477, 7.062, 12.589], [3.804, 6.419, 7.556], [4.608, 0.813, 9.19], [4.084, 6.275, 14.616], [4.287, 2.335, 11.281], [8.884, 2.026, 6.226], [8.414, 7.812, 9.093], [9.402, 3.874, 8.135], [4.685, 5.792, 8.747], [0.396, 0.261, 6.1], [1.728, 3.411, 10.416], [3.156, 5.072, 15.292], [2.661, 4.949, 5.666], [9.754, 5.168, 9.04], [0.123, 4.007, 5.868], [6.638, 2.172, 10.316], [4.438, 1.141, 12.347], [0.062, 2.555, 12.226], [7.729, 7.608, 10.518], [7.172, 8.71, 6.549], [9.35, 5.069, 12.024], [4.73, 3.524, 8.866], [8.358, 9.813, 6.18], [4.127, 9.036, 6.055], [3.829, 6.07, 5.973], [2.122, 2.226, 5.672], [4.967, 6.921, 11.76], [5.032, 2.309, 9.788], [5.762, 9.239, 5.883], [9.707, 8.759, 9.341], [9.717, 1.63, 15.774], [-0.148, 3.528, 17.142], [3.127, 5.749, 19.583], [3.148, 10.071, 21.751], [-0.354, 6.189, 23.231], [1.395, 2.234, 22.854], [1.428, 0.735, 19.109], [6.644, 4.827, 21.761], [5.11, 6.209, 19.103], [1.396, 7.486, 22.859], [8.386, 6.237, 21.279], [6.648, 8.634, 23.286], [8.384, 0.986, 21.268], [-0.354, 8.632, 23.282], [9.786, 7.457, 19.073], [-0.354, 4.823, 21.756], [6.665, 10.213, 19.677], [3.15, 10.183, 19.661], [8.311, 10.833, 17.832], [4.899, 8.956, 21.47], [8.432, 8.463, 17.13], [1.395, 6.236, 21.276], [7.355, 3.798, 15.453], [8.534, 2.584, 14.418], [6.643, 3.382, 23.283], [6.645, 10.072, 21.751], [8.392, 3.71, 21.467], [8.403, 5.852, 19.025], [8.395, 8.956, 21.467], [-0.355, 10.072, 21.752], [6.64, 0.94, 23.225], [-0.327, 4.913, 19.698], [8.381, 9.01, 19.076], [7.003, 5.751, 17.435], [8.392, 2.236, 22.853], [4.894, 3.71, 21.47], [3.24, 3.393, 17.155], [4.897, 6.238, 21.277], [6.398, 2.198, 18.811], [6.339, 9.413, 15.507], [-0.463, 7.358, 16.364], [3.116, 2.067, 18.66], [3.147, 0.937, 23.224], [1.397, 3.707, 21.464], [-0.354, 3.38, 23.276], [8.43, 1.68, 19.171], [4.893, 0.987, 21.266], [3.146, 8.631, 23.281], [6.641, 4.872, 19.691], [1.396, 8.957, 21.467], [9.835, 5.585, 17.289], [4.897, 7.486, 22.864], [7.038, 7.486, 19.28], [6.472, 3.737, 17.364], [4.894, 2.232, 22.854], [8.452, 3.449, 18.036], [0.003, 2.136, 18.662], [-0.362, 0.939, 23.224], [4.896, 0.773, 19.078], [-0.442, 10.255, 19.681], [1.206, 6.121, 19.003], [3.03, 10.297, 15.309], [4.655, 7.618, 17.711], [1.58, 4.486, 17.74], [6.643, 6.19, 23.241], [8.395, 7.487, 22.863], [3.143, 3.379, 23.283], [3.146, 4.823, 21.758], [1.393, 0.984, 21.271], [1.492, 10.301, 17.35], [3.146, 6.189, 23.233], [-0.169, 9.303, 15.425], [1.701, 2.502, 16.083], [5.909, 0.39, 12.087], [4.687, 4.623, 17.852], [6.508, 7.591, 16.474], [8.376, 7.014, 15.194], [1.534, 7.487, 17.46], [3.498, 7.677, 15.165], [5.151, 0.634, 15.454], [-0.333, 3.998, 15.076], [4.588, 10.325, 17.369], [1.191, 0.594, 15.468], [5.597, 6.118, 15.158], [7.184, 1.243, 14.95], [0.079, 8.53, 13.387], [8.352, 10.196, 15.799], [4.987, 2.449, 16.502], [3.131, 8.749, 16.841], [0.464, 4.958, 12.346], [7.36, 5.562, 14.268], [1.313, 4.876, 14.423], [0.227, 0.33, 13.45], [0.604, 6.777, 14.64]]}, "run_times": ["melt and quench of 2 cells with the learned potential PET-MAD, 64 runs (166 atoms): 2,356 to 4,833 s each on 4 vCPUs (AMD EPYC, Intel Xeon).", "r²SCAN relaxation, 128 runs (166 atoms): 92 to 1,070 s each on 16 vCPUs (AMD EPYC, Intel Xeon).", "HSE06 single point, 4 runs (166 atoms): 469 to 972 s each on 16 vCPUs (AMD EPYC, Intel Xeon)."]}